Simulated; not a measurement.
{"formula": "EuNiAs2", "space_group": "Cmcm", "property": "orbital make-up of the electronic states", "method": {"name": "r²SCAN, with Löwdin's projections of the states", "program": "our DFT code", "known_error": "In our tests on 61 crystals, our DFT code and VASP agreed within 0.05 eV on a centre and 1 point on a share nine times in ten, but another choice of orbitals often changes a share by 10 to 60% of itself, and typically moves a centre by 0.1 eV, or by 0.3 for an early metal's d and 0.7 for a metal's p."}, "notes": ["Our DFT code projects the states on free atoms' orbitals, made orthogonal by Löwdin's method, and our own script averages over energy, so counts and shares are approximate.", "A shell's centre is the mean energy of the middle 80% of its filled states, over all its element's atoms, and its marks are the means around their 10% and 90% points. Its count includes its share of the bonds, so a formally empty shell has one too.", "Energies are from the Fermi level, and states are counted down to −12 eV, or −17 for Eu 5d, As 4s and As 4p. A shell may have gaps between its marks, so its centre is a mean and needn't be a level. Weight in a distant band can pull a mark far out, and the centre too.", "Densities of states are of both spins, and are converged to about 5%, except beside narrow peaks and in dips. Those at the Fermi level are averaged over about 0.1 eV, so beside a steep edge they take in its tail.", "The rest of the states lies in shells that aren't named, such as most elements' outer s, or in no orbital, as between the atoms. Most metals' empty p shells aren't projected on, so their neighbours' counts and shares take in part of that weight.", "The d shell of Eu is wide enough to take in part of the neighbours' states, so its weight in the filled states and at the Fermi level can be too high.", "These states are calculated without spin–orbit coupling, which would split Eu 4f.", "The remaining notes are on the crystal's structure and ground state.", "r²SCAN puts Eu's filled 4f levels too high, which narrows the gap of a compound of divalent Eu or closes it, and its volume can be 5% too small.", "r²SCAN can choose the wrong magnetic order in a metal."], "values": {"filled_shells": {"Eu 5d": {"electrons_per_atom": 1.8, "centre_eV": null, "lower_mark_eV": null, "upper_mark_eV": -0.8}, "Eu 4f": {"electrons_per_atom": 6.8, "centre_eV": -0.47, "lower_mark_eV": -0.7, "upper_mark_eV": -0.3}, "Ni 3d": {"electrons_per_atom": 8.8, "centre_eV": -2.26, "lower_mark_eV": -4.0, "upper_mark_eV": -1.0}, "As 4s": {"electrons_per_atom": 1.6, "centre_eV": -11.41, "lower_mark_eV": -13.1, "upper_mark_eV": -5.9}, "As 4p": {"electrons_per_atom": 3.5, "centre_eV": -3.79, "lower_mark_eV": -6.5, "upper_mark_eV": -1.1}}, "states_at_the_fermi_level_per_eV_per_atom": 0.47, "mean_states_per_eV_per_atom_in_ranges_from_the_fermi_level": {"−1.5 to 0 eV": 1.67, "−0.3 to 0 eV": 0.79, "0 to 0.3 eV": 0.42, "0 to 1.5 eV": 0.38}, "shares_at_the_fermi_level_percent": {"Eu 4f": 29, "As 4p": 28, "Ni 3d": 25, "Eu 5d": 11, "As 4s": 4, "the rest": 4}, "states_at_the_fermi_level_per_eV_per_atom_of_its_element": {"Eu 5d": 0.2, "Eu 4f": 0.54, "Ni 3d": 0.47, "As 4s": 0.039, "As 4p": 0.26}}, "structure": {"cell": {"a": 4.298, "b": 15.995, "c": 4.458}, "sites": [["Eu", "4c", 0, 0.1065, 0.25], ["Ni", "4c", 0, 0.3132, 0.25], ["As", "4c", 0, 0.459, 0.25], ["As", "4c", 0, 0.748, 0.25]], "relaxed_in": "r²SCAN", "starting_structure": "a calculated one from the Alexandria database"}, "ground_state": {"method": "r²SCAN", "program": "our DFT code", "energy_above_hull_meV_per_atom": 0, "magnetic_order": "antiferromagnetic"}, "notes_on_the_results": {"notes": ["Part of Eu 5d lies far down, among the s bands, which pull its lower mark down to −12.0 eV, and can pull its centre too, which comes out at −4.19 eV, so neither is given as a value.", "Within 1.5 eV of the Fermi level the density of states, per eV and atom and averaged over about 0.1 eV, is highest (5.89) at −0.45 eV. It stays above half of that from −0.62 to −0.33 eV. Within 1.5 eV of the Fermi level it is lowest (0.31) at +0.90 eV."]}, "run_times": {"this_property": ["Our DFT code, r²SCAN single point with density of states (16 atoms, 192 k-points, 1,125-point k-mesh for the density of states, spin-polarised): 5.8 min on 16 vCPUs (Intel Xeon)."]}}